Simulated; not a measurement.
{"material": "amorphous Al₉₂Zr₈ oxide", "family": "amorphous high-κ oxides", "design": {"base": "Al", "second": "Zr", "second_percent": 8, "third": null, "third_percent": 0, "fourth": null, "fourth_percent": 0, "nitrogen": 0}, "nominal_atomic_percent": {"Al": 36.22, "O": 60.63, "Zr": 3.15}, "method": "One cell of this glass, which learned potentials quenched from the melt and DFT then relaxed. One cell's values scatter about the glass's. Springs kept the hot anions from pairing. So fast a quench leaves more disorder than a real glass has, and the composition may really crystallise or unmix. VASP then calculated the cells in r²SCAN+rVV10 at one k-point, without spin. A cell counts as relaxed if no force is over 0.15 eV/Å. A learned potential proposes how the ions follow a strain or a field, and directions in which it slides are pinned. That can leave one cell's modulus a fifth too high. The moduli are Voigt's averages, an upper bound. Neighbours are counted within 1.32 times the cation's usual distance to its three nearest anions, and their means are over the cations. The mean bond length averages each kind of bond's median. The formation energy is from the elements' crystals and molecules, whose runs had their own cutoff and k-meshes, with no correction. The electrons' responses are plain r²SCAN's. The spectrum is of independent electrons on a finer mesh, with the empty bands raised by HSE06's shift. Tauc's line is fitted where α is 30,000 to 200,000 per cm, and no gap is given where it ends well below the cells' lowest transitions. The index is at 633 nm, from ε∞ in a finite field, with that spectrum's dispersion.", "check_against_measurements": {"summary": "Against measurements on dense films and bulk glasses of oxides and oxynitrides, this method's mean error, and its root-mean-square error in a change, were: density 1% low and 5% (45 cases); Young's modulus 18% low and 21% (29 cases); index 1% high and 3% (34 cases); dielectric constant κ 3% low and 37% (76 cases); Tauc gap 13% low and 23% (31 cases, and 1 with no value). Over amorphous materials of all sorts, they were 1% high and 2% for 50 bond lengths, and 1% high and 13% for 53 coordination numbers. No formation energy or thermal conductivity was compared.", "properties": {"density": {"bar": "met", "least_change_taken_as_resolved": "12%"}, "Young's modulus": {"bar": "missed, with an error in a change of 21% (23% among films), against a bar of 11% and 64% for predicting no change", "least_change_taken_as_resolved": "26%"}, "refractive index": {"bar": "missed, with an error in a change of 4.1% among films, against a bar of 3.5% and 19% for predicting no change", "least_change_taken_as_resolved": "7%"}, "dielectric constant κ": {"bar": "missed, with an error in a change of 37% (45% among films), against a bar of 15% and 90% for predicting no change", "least_change_taken_as_resolved": "57%"}, "Tauc gap": {"bar": "missed, with an error in a change of 23%, against a bar of 9% and 39% for predicting no change", "least_change_taken_as_resolved": "26%"}, "mean bond length": {"bar": "missed, with an error in a change of 2.7% among films, against a bar of 2% and 22% for predicting no change", "least_change_taken_as_resolved": "4%"}, "mean coordination number": {"bar": "missed, with an error in a change of 13% (15% among films), against a bar of 10% and 69% for predicting no change", "least_change_taken_as_resolved": "17%"}}}, "atoms_in_the_cell": {"Al": 36, "O": 60, "Zr": 3}, "density_g_per_cm3": 3.403, "youngs_modulus_gpa": 140.763, "mean_coordination": 4.769, "mean_bond_length_angstrom": 1.85, "formation_energy_ev_per_atom": -3.251, "static_dielectric_constant": 11.546, "refractive_index": 1.726, "tauc_gap_ev": 5.914, "bulk_modulus_gpa": 107.778, "shear_modulus_gpa": 54.886, "electronic_dielectric_constant": 2.929, "hse06_gap_between_levels_at_gamma_ev": 5.293, "failures": [], "structure_from_the_learned_potential": {"cubic_cell_side_angstrom": 10.241, "positions_angstrom": {"Al": [[2.423, 7.959, 1.799], [5.672, 2.207, 7.279], [9.264, 3.902, 7.399], [0.632, 8.04, 9.675], [1.662, 5.356, 0.726], [2.244, 3.981, 6.504], [1.548, 2.549, 0.953], [1.499, 1.836, 8.628], [4.055, 4.569, 1.711], [10.144, 6.315, 7.763], [3.244, 9.849, 9.848], [9.199, 8.91, 3.921], [2.229, 2.563, 3.737], [9.764, 3.761, 4.437], [3.893, 0.121, 2.657], [7.537, 5.717, 2.563], [6.707, 3.919, 9.333], [6.539, 9.082, 3.861], [7.135, 9.739, 6.411], [9.836, 6.47, 4.819], [6.854, 4.271, 5.104], [9.307, 4.981, 0.14], [9.51, 0.321, 0.316], [2.115, 8.598, 4.904], [5.157, 1.515, 4.777], [4.199, 5.088, 8.738], [8.407, 1.451, 7.964], [2.398, 5.529, 3.818], [8.187, 7.95, 1.123], [2.949, 0.364, 6.718], [5.005, 7.291, 2.788], [9.774, 1.57, 2.883], [7.341, 7.032, 5.733], [6.563, 10.194, 9.49], [4.474, 2.188, 0.069], [0.033, 0.861, 5.61]], "O": [[6.36, 6.752, 1.735], [3.619, 0.722, 0.985], [7.095, 8.521, 10.103], [5.207, 3.457, 1.112], [0.678, 4.796, 7.03], [8.975, 5.182, 8.631], [5.074, 3.138, 8.736], [2.462, 0.262, 8.437], [2.677, 3.972, 4.761], [7.854, 3.903, 0.434], [8.767, 0.534, 6.501], [8.663, 1.076, 1.627], [6.016, 2.851, 5.637], [6.195, 0.09, 5.043], [0.498, 4.008, 0.666], [4.117, 5.704, 3.037], [5.743, 7.524, 4.424], [2.128, 2.322, 7.053], [1.211, 1.7, 2.466], [6.758, 4.312, 3.287], [5.863, 1.617, 3.112], [9.976, 2.352, 7.98], [9.649, 0.301, 4.036], [0.374, 7.982, 4.354], [2.718, 2.636, 9.825], [0.68, 1.263, 10.178], [2.725, 6.852, 4.995], [4.156, 6.978, 8.39], [0.525, 5.168, 4.156], [4.885, 9.403, 9.411], [7.973, 8.675, 5.145], [1.483, 10.146, 5.739], [8.364, 0.37, 9.301], [9.045, 6.596, 6.378], [7.512, 3.051, 7.962], [8.581, 3.95, 5.705], [8.239, 6.328, 4.066], [3.559, 4.958, 7.128], [0.619, 6.283, 9.906], [6.391, 8.121, 6.931], [1.758, 6.385, 2.181], [2.587, 3.68, 2.193], [8.937, 3.089, 3.069], [7.971, 8.765, 2.676], [0.573, 2.404, 4.824], [6.576, 0.658, 7.745], [2.607, 9.077, 3.143], [2.039, 8.712, 0.245], [4.385, 1.311, 6.451], [0.437, 7.951, 7.992], [6.141, 1.397, 0.196], [6.248, 5.634, 6.029], [3.516, 1.339, 3.921], [3.346, 5.191, 0.129], [9.703, 8.794, 0.561], [3.532, 8.913, 6.114], [8.759, 6.234, 1.325], [5.897, 5.475, 9.315], [4.051, 7.602, 1.248], [5.226, 9.214, 2.7]], "Zr": [[5.38, 7.429, 9.97], [7.045, 2.527, 1.935], [4.482, 7.098, 6.358]]}}, "structure_relaxed_by_dft": {"cubic_cell_side_angstrom": 10.247, "positions_angstrom": {"Al": [[2.429, 7.959, 1.8], [5.678, 2.213, 7.286], [9.268, 3.902, 7.403], [0.63, 8.045, 9.689], [1.656, 5.354, 0.729], [2.245, 3.981, 6.509], [1.553, 2.543, 0.947], [1.498, 1.831, 8.626], [4.055, 4.579, 1.714], [10.15, 6.32, 7.775], [3.237, 9.858, 9.855], [9.199, 8.922, 3.924], [2.233, 2.565, 3.735], [9.768, 3.765, 4.437], [3.908, 0.128, 2.658], [7.544, 5.72, 2.57], [6.72, 3.934, 9.324], [6.542, 9.094, 3.864], [7.148, 9.742, 6.422], [9.846, 6.481, 4.82], [6.86, 4.27, 5.106], [9.311, 4.979, 0.143], [9.517, 0.317, 0.316], [2.118, 8.61, 4.9], [5.164, 1.512, 4.788], [4.197, 5.104, 8.745], [8.409, 1.45, 7.968], [2.399, 5.534, 3.823], [8.181, 7.949, 1.134], [2.948, 0.368, 6.717], [5.01, 7.298, 2.786], [9.782, 1.569, 2.885], [7.356, 7.038, 5.748], [6.569, 10.201, 9.497], [4.482, 2.195, 0.07], [0.038, 0.868, 5.612]], "O": [[6.379, 6.77, 1.739], [3.622, 0.728, 0.987], [7.103, 8.528, 10.108], [5.206, 3.46, 1.127], [0.685, 4.799, 7.045], [8.976, 5.18, 8.638], [5.088, 3.144, 8.744], [2.459, 0.254, 8.436], [2.677, 3.976, 4.763], [7.854, 3.904, 0.431], [8.777, 0.536, 6.505], [8.674, 1.078, 1.625], [6.017, 2.856, 5.643], [6.199, 0.086, 5.057], [0.496, 4.002, 0.664], [4.12, 5.712, 3.045], [5.742, 7.533, 4.427], [2.123, 2.314, 7.045], [1.214, 1.697, 2.464], [6.762, 4.317, 3.291], [5.874, 1.604, 3.122], [9.983, 2.352, 7.983], [9.648, 0.307, 4.044], [0.373, 7.997, 4.357], [2.723, 2.629, 9.822], [0.683, 1.256, 10.179], [2.714, 6.862, 5.0], [4.16, 6.993, 8.393], [0.524, 5.173, 4.161], [4.884, 9.416, 9.424], [7.977, 8.678, 5.149], [1.488, 10.155, 5.732], [8.368, 0.373, 9.311], [9.057, 6.597, 6.385], [7.523, 3.051, 7.964], [8.586, 3.949, 5.708], [8.249, 6.338, 4.068], [3.562, 4.956, 7.134], [0.61, 6.284, 9.914], [6.405, 8.127, 6.947], [1.759, 6.385, 2.186], [2.588, 3.678, 2.192], [8.937, 3.086, 3.073], [7.971, 8.781, 2.679], [0.575, 2.408, 4.815], [6.585, 0.665, 7.751], [2.619, 9.081, 3.143], [2.039, 8.716, 0.25], [4.393, 1.307, 6.464], [0.429, 7.961, 8.004], [6.147, 1.402, 0.196], [6.261, 5.638, 6.032], [3.523, 1.341, 3.928], [3.34, 5.193, 0.128], [9.701, 8.795, 0.563], [3.536, 8.925, 6.111], [8.763, 6.232, 1.326], [5.896, 5.482, 9.325], [4.053, 7.594, 1.246], [5.226, 9.215, 2.704]], "Zr": [[5.388, 7.44, 9.97], [7.049, 2.523, 1.933], [4.482, 7.104, 6.353]]}}, "run_times": ["melt and quench on the learned potential PET-MAD-S 1.6 (with VASP's single points, to correct its pressure), 6 runs (99 to 102 atoms): 5,235 to 7,033 s each on 4 vCPUs (AMD EPYC).", "r²SCAN+rVV10 relaxation in VASP, 6 runs (99 to 102 atoms): 268 to 722 s each on 16 vCPUs (AMD EPYC, Intel Xeon).", "r²SCAN response to a field in VASP, 4 runs (99 atoms): 411 to 848 s each on 16 vCPUs (Intel Xeon).", "r²SCAN+rVV10 force constants in VASP, 4 runs (99 atoms): 467 to 609 s each on 16 vCPUs (AMD EPYC).", "r²SCAN+rVV10 elastic constants in VASP, 6 runs (99 to 102 atoms): 472 to 751 s each on 16 vCPUs (AMD EPYC, Intel Xeon).", "HSE06 levels in VASP, 4 runs (99 atoms): 95 to 167 s each on 16 vCPUs (AMD EPYC, Intel Xeon).", "r²SCAN optical spectrum in VASP, 4 runs (99 atoms): 291 to 743 s each on 16 vCPUs (AMD EPYC)."]}